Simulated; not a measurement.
{"formula": "Cu2MnGaTe4", "space_group": "I-42m", "property": "band gap", "method": {"name": "HSE06, without phonons or spin–orbit coupling", "program": "dft", "known_error": "In our tests HSE06 and r²SCAN disagreed on which magnets are half-metals, as on Co₂MnSi and Co₂FeSi, and we have no test of one spin's gap against measurement."}, "notes": ["HSE06 exaggerates a metal's splitting of the spins, and can make a half-metal of one that really has no such gap, or no moments.", "The calculation keeps the crystal's symmetry, so it could miss a gap that needs orbitals or charges to order, or atoms to pair.", "The remaining notes are on the crystal's structure and ground state.", "r²SCAN+rVV10 can give a metal moments that are too large, or that the real one lacks, and can choose the wrong order."], "values": {"band_gap_eV": 0.0, "gap_of_one_spin_eV": 1.65}, "structure": {"cell": {"a": 6.022, "c": 11.95}, "sites": [["Cu", "4d", 0, 0.5, 0.25], ["Mn", "2a", 0, 0, 0], ["Ga", "2b", 0, 0, 0.5], ["Te", "8i", 0.2531, 0.2531, 0.1323]], "relaxed_in": "r²SCAN+rVV10", "starting_structure": "a calculated one from the Alexandria database"}, "ground_state": {"method": "r²SCAN+rVV10", "program": "dft", "energy_above_hull_meV_per_atom": 29, "band_gap_eV": 0.0, "band_gap_with_spin_orbit_eV": 0.0, "magnetic_order": "ferromagnetic"}, "notes_on_the_results": {"notes": ["It is a half-metal in HSE06: the minority spin has a gap of 1.65 eV, with the Fermi level about 0.1 eV above the gap's lower edge.", "In r²SCAN+rVV10 it is a half-metal too."]}, "run_times": {"this_property": ["HSE06 single point with band energies, 2 runs (8 atoms, 75 k-points, bands at 7 k-points, spin-polarised): 4.3 to 4.6 min each on 16 vCPUs (AMD EPYC).", "PBEsol+U single point, 2 runs (8 atoms, 16 k-points, spin-polarised): 10 s each on 4 vCPUs (AMD EPYC).", "PBEsol+U search for the lowest filling of the orbitals (8 atoms, 16 k-points, spin-polarised, light settings): 8 s on 4 vCPUs (AMD EPYC).", "Together these used 2.4 vCPU-hours."]}}